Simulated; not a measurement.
{"formula": "BaFeSi4O10", "space_group": "P4/ncc", "property": "vacancy", "of": {"defect": "Fe vacancy", "charge": 0}, "method": {"name": "r²SCAN+U (U = 2.5 eV on Fe) supercell, relaxed in a fixed cell", "program": "dft", "known_error": ""}, "notes": ["Only the neutral defect was calculated, though in a crystal with a gap a charged one may cost less.", "The remaining notes are on the crystal's structure and ground state.", "In our tests on oxides, the gap in r²SCAN with a U missed measured ones by 0.5 eV on average, and was about as often too wide as too narrow.", "r²SCAN+U can choose the wrong magnetic order, or give one to a crystal that really has none."], "caution": "Some of these results are doubtful; see the notes after them.", "values": {"formation_energy_with_its_atom_put_in_its_element_eV": null, "element_as": null, "change_of_net_moment_muB": null}, "structure": {"origin_choice": 2, "cell": {"a": 7.553, "c": 16.181}, "sites": [["Ba", "4b", 0.75, 0.25, 0], ["Fe", "4c", 0.25, 0.25, 0.0926], ["Si", "16g", 0.0174, 0.0666, 0.3456], ["O", "8f", 0.529, 0.471, 0.25], ["O", "16g", 0.0035, 0.2204, 0.863], ["O", "16g", 0.0236, 0.1134, 0.0902]], "relaxed_in": "r²SCAN+U (U = 2.5 eV on Fe)", "starting_structure": "a measured one from the Crystallography Open Database"}, "ground_state": {"method": "r²SCAN+U", "program": "dft", "energy_above_hull_meV_per_atom": 0, "magnetic_order": "ferromagnetic", "kind_of_order_is_decided_in_this_method": false}, "notes_on_the_results": {"notes": ["Those differ slightly, which adds to the error of any difference between the runs, and can by itself fail a check.", "Its energy isn't settled. Of the 79 atoms over 5.6 Å away, it moves 6 by more than the 0.5 Å that is allowed. The largest such move is O's 0.66 Å, so the supercell may be too small for it, or the crystal unstable. In a supercell of 128 atoms that repeats every 10.7 Å, the calculation gave 4.86 eV for the vacancy, against Fe's fitted energy. The cell's net moment changed by −2.00 μB. A lone vacancy's energy in this crystal may be very different, so nothing here counts as a value. A learned potential (PET-OMat) gave DFT its first guess. Two further starting structures for DFT had a new bond between two of the vacancy's anions, or one anion moved into the empty site. Those gave no clearly lower form.", "The remaining notes are on the crystal's structure and ground state.", "The magnetic order is undecided, since the lowest states are too close to rank with confidence.", "The gap depends on the order: in r²SCAN+U and on the same k-points, another state, with opposed spins and no net moment, has a gap that is 0.17 eV wider."]}, "run_times": {"this_property": ["The learned potential PET-OMat, relaxations of a supercell with a vacancy (127 atoms, 1 defect position): 12 min on 16 vCPUs (AMD EPYC).", "r²SCAN+U relaxation in a fixed cell (127 atoms, 4 k-points, spin-polarised, 14 steps): 39 min on 16 vCPUs (AMD EPYC).", "r²SCAN+U relaxation in a fixed cell, 11 runs (4 k-points, spin-polarised): from 2.0 min (128 atoms, 6 steps) to 13 min (127 atoms, 20 steps) on 16 vCPUs (AMD EPYC), summing to 67 min.", "r²SCAN+U single point, 5 runs (spin-polarised): from 16 s (64 atoms, 8 k-points) to 2.7 min (127 atoms, 8 k-points) on 16 vCPUs (AMD EPYC), summing to 7.2 min.", "Together these used 33 vCPU-hours.", "Its runs, timed or not, include those on the perfect crystal, but not any shared ones behind its element's energy."]}}